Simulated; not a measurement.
{"formula": "KNa2LiFe2Ti2Si8O24", "space_group": "Cc", "property": "refractive index and optical absorption", "method": {"name": "r²SCAN+U by independent particles, moved to HSE06's gap, without excitons, local fields, phonons or spin–orbit coupling", "program": "dft", "known_error": "We have no test on magnets, and in our tests on 54 other crystals with direct gaps over 1.2 eV, it missed the refractive index measured below the gap by 3% on average."}, "notes": ["In a magnet one shift for all transitions is crude, and those within an ion's own shell, which colour many such crystals, are missing.", "The onsets share the error of HSE06's gap. In our tests on 44 magnetic insulators of 3d metals, HSE06 missed the measured gap, mostly an edge of absorption, by 0.7 eV on average, and was usually too wide.", "Coordinates of k are in the reciprocal axes of the conventional cell.", "The remaining notes are on the crystal's structure and ground state.", "In our tests on oxides, the gap in r²SCAN with a U missed measured ones by 0.5 eV on average, and was about as often too wide as too narrow.", "r²SCAN+U can choose the wrong magnetic order, or give one to a crystal that really has none."], "caution": "Some of these results are doubtful; see the notes after them.", "values": {"refractive_index_at_long_wavelengths": 1.74, "electronic_permittivity": 3.01, "refractive_index_at_589_nm": 1.77, "refractive_index_at_589_nm_by_polarisation": {"at 3° from a": 1.73, "nearly perpendicular to the ab plane": 1.79, "along b": 1.8}, "birefringence_at_long_wavelengths": 0.057, "birefringence_at_589_nm": 0.076, "abbe_number": null, "onset_of_direct_absorption_at_1_per_μm_eV": 2.69, "onset_above_band_gap_eV": 0.16, "onset_of_direct_absorption_at_10_per_μm_eV": 3.29, "direct_absorption_at_589_nm_per_μm": 0, "efficiency_of_an_ideal_solar_cell_0.5_μm_thick_by_direct_absorption_percent": 4.5}, "structure": {"cell": {"a": 16.48, "b": 12.517, "c": 9.996, "beta": 115.67}, "sites": [["K", "4a", 0.0001, 0.0801, -0.0001], ["Na", "4a", 0.2348, 0.2001, 0.4423], ["Na", "4a", 0.2599, 0.2983, 0.0469], ["Li", "4a", 0.496, 0.0651, 0.9909], ["Fe", "4a", 0.0885, 0.4407, 0.8651], ["Fe", "4a", 0.338, 0.1823, 0.8486], ["Ti", "4a", 0.1568, 0.3254, 0.6479], ["Ti", "4a", 0.4114, 0.052, 0.6358], ["Si", "4a", 0.0221, 0.2297, 0.3353], ["Si", "4a", 0.1052, 0.3502, 0.1708], ["Si", "4a", 0.143, 0.0955, 0.808], ["Si", "4a", 0.2294, 0.0264, 0.1402], ["Si", "4a", 0.2706, 0.4757, 0.3599], ["Si", "4a", 0.3534, 0.407, 0.6893], ["Si", "4a", 0.3936, 0.148, 0.3333], ["Si", "4a", 0.475, 0.2732, 0.1656], ["O", "4a", 0.0351, 0.1166, 0.7238], ["O", "4a", 0.0425, 0.4493, 0.178], ["O", "4a", 0.0438, 0.3243, 0.6773], ["O", "4a", 0.073, 0.2405, 0.2249], ["O", "4a", 0.104, 0.2135, 0.4993], ["O", "4a", 0.1106, 0.3301, 0.0182], ["O", "4a", 0.1284, 0.432, 0.5267], ["O", "4a", 0.1592, 0.0515, 0.9711], ["O", "4a", 0.1667, 0.0053, 0.2265], ["O", "4a", 0.2027, 0.1976, 0.816], ["O", "4a", 0.2097, 0.3682, 0.3001], ["O", "4a", 0.2097, 0.4204, 0.841], ["O", "4a", 0.2855, 0.3095, 0.6715], ["O", "4a", 0.2867, 0.1354, 0.2105], ["O", "4a", 0.2941, 0.0738, 0.6531], ["O", "4a", 0.3328, 0.4901, 0.2707], ["O", "4a", 0.3422, 0.4503, 0.5289], ["O", "4a", 0.3762, 0.051, 0.0084], ["O", "4a", 0.3911, 0.1666, 0.4915], ["O", "4a", 0.3929, 0.2902, 0.0074], ["O", "4a", 0.4308, 0.255, 0.2851], ["O", "4a", 0.4487, 0.0442, 0.3213], ["O", "4a", 0.4575, 0.1694, 0.816], ["O", "4a", 0.46, 0.3788, 0.7794]], "relaxed_in": "r²SCAN+U (U = 2.5 eV on Fe and 1.4 eV on Ti)", "starting_structure": "a measured one from the Crystallography Open Database"}, "ground_state": {"method": "r²SCAN+U", "program": "dft", "energy_above_hull_meV_per_atom": 0, "magnetic_order": "ferromagnetic", "kind_of_order_is_decided_in_this_method": false}, "notes_on_the_results": {"notes": ["Every transition is moved up by 0.64 eV, which makes the least direct gap 2.54 eV, as in HSE06. That is also its band gap, to within 0.02 eV.", "The transition across r²SCAN+U's least direct gap, at the zone-boundary point k = (1, 0, 0), is forbidden or nearly so: its Kane energy 2|p|²/m is under 0.01 eV. The first transition at that point whose mean Kane energy is 1 eV or more lies 3.05 eV higher.", "Some polarisation reaches 1 per μm at 2.63 eV, but from 3.39 to 3.94 eV none does, and only at 4.08 eV do they all. The first polarisation lies nearly perpendicular to the ab plane and the last along b, 90° apart. In between, the strongest absorption falls back to 0.00 per μm, at 2.91 eV.", "Up to 10 eV, the mean ε₂, smoothed by 0.1 eV, has peaks of 0.64 at 3.2 eV, 1.6 at 5.7 eV, 1.7 at 6.9 eV and 2.1 at 8.9 eV.", "The mean index rises by 0.0480 from 656 to 486 nm, for an Abbe number of 16.1, which doesn't count, since the crystal absorbs at or near those wavelengths.", "Sunlight (AM1.5G) offers 5.8 mA/cm² above the band gap of 2.53 eV, of which a film 500 nm thick on a mirror, with no reflection at its front, absorbs 2.2. With only the radiative loss of a perfect absorber with that gap, a film's efficiency would be 4.5%.", "A weaker band lies below the main absorption, and the onset at 1 per μm may be either's.", "The remaining notes are on the crystal's structure and ground state.", "The magnetic order is undecided, since the lowest states are too close to rank with confidence."]}, "run_times": {"this_property": ["HSE06 single point with band energies (80 atoms, 6 k-points, bands at 6 k-points, spin-polarised): 5.2 min on 32 vCPUs (Intel Xeon).", "r²SCAN+U single point with independent-particle optics (80 atoms, 48 k-points, 521 bands, k·p interpolation between the k-points, spin-polarised): 4.8 min on 16 vCPUs (AMD EPYC).", "r²SCAN+U single point with independent-particle optics (80 atoms, 48 k-points, 1 k-point for the optics, 147 empty bands, spin-polarised): 12 min on 16 vCPUs (AMD EPYC).", "Together these used 7.2 vCPU-hours."]}}